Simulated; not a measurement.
{"formula": "ZrNiBN", "space_group": "P4/nmm", "property": "Bader charges", "method": {"name": "r²SCAN, with Bader's analysis of the density", "program": "our DFT code", "known_error": "In our tests on over 100 crystals, our DFT code's and VASP's mean charges of an element differed by 0.01 e in the median, and by about 0.3 e at most, in perchlorates, where our DFT code's match a calculation with all the electrons."}, "notes": ["A Bader charge is not an oxidation state: in a salt it's usually smaller, and in an alloy it also counts how the atoms share the space.", "Our own script averages the atoms' charges, and gives any maximum of the density on a bond between two like atoms of a non-metal or metalloid to those atoms.", "Electrons between the atoms, as in an electride, count as an atom's unless the density has a maximum there."], "structure": {"origin_choice": 2, "cell": {"a": 3.338, "c": 7.296}, "sites": [["Zr", "2c", 0.25, 0.25, 0.3236], ["Ni", "2a", 0.75, 0.25, 0], ["B", "2c", 0.25, 0.25, 0.8321], ["N", "2c", 0.25, 0.25, 0.628]], "relaxed_in": "r²SCAN", "starting_structure": "a calculated one from the Alexandria database"}, "values": {"mean_charges_e": {"Zr": 2.05, "Ni": -0.26, "B": 0.3, "N": -2.09}, "mean_basin_volumes_Å3": {"Zr": 11.4, "Ni": 10.6, "B": 6.3, "N": 12.3}}, "ground_state": {"method": "r²SCAN", "program": "our DFT code", "energy_above_hull_meV_per_atom": 47, "magnetic_order": "none"}, "run_times": {"this_property": ["Our DFT code, r²SCAN single point with Bader charges (8 atoms, 1,152 k-points): 29 s on 4 vCPUs (Intel Xeon)."]}}